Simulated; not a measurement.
{"title": "SiHCl₃(g) → SiHCl₂* + Cl*, at the two atoms of one dimer (bare Si and bare Si) on otherwise Br-covered Si(001)-2×1", "sort": "dissociative adsorption", "process": "epitaxy on Si from the vapour, or its doping, pretreatment or contamination", "equation": "SiHCl₃(g) → SiHCl₂* + Cl*", "surface": "Br-covered Si(001)-2×1: rows of dimers, eight to a cell. Each dangling bond bears Br, except at the reacting site. The site is the two atoms of one dimer (Si and Si), which are bare. What it costs to uncover a site isn't counted. In the equation, * marks a group on the surface.", "molecules": ["trichlorosilane"], "series": [{"series": "dissociative adsorption, as the cover of the other sites changes (reaction: SiHCl₃(g) → SiHCl₂* + Cl*; crystal: Si; face: (001)-2×1; at the two atoms of one dimer (bare Si and bare Si))", "what_changes": "the cover of the other sites", "here": "Br"}, {"series": "dissociative adsorption, as the reaction changes (crystal: Si; face: (001)-2×1; cover of the other sites: Br; at the two atoms of one dimer (bare Si and bare Si))", "what_changes": "the reaction", "here": "SiHCl₃(g) → SiHCl₂* + Cl*"}], "method": {"slab": "The slab has 7 atomic layers, and was built at the bulk's r²SCAN+rVV10 lattice constants. Its lowest two layers are held, as is the underside's ending of H. The top's reconstruction and cover were chosen, and weren't tested against others. For this record DFT relaxed all but the 64 held atoms of the slab's 158 (Si₁₁₂H₃₂Br₁₄), in a periodic cell of 15.37 by 15.37 Å at 90° (2.36 nm²) that is 27.5 Å high.", "dft": "Plane-wave PAW DFT in our DFT code, with a cutoff of 510 eV (around which the plane waves fade out), the single k-point (0.25, 0.25), Gaussian smearing of 0.02 eV and a dipole correction. Each gas is one molecule in a box, at the same cutoff. Structures were converged on r²SCAN+rVV10's own forces, to 0.03 eV/Å unless a doubt says otherwise, by our optimiser, in which a learned potential only chooses the next point. Each energy is then a single point with a search for lower electronic states, magnetic ones included. The values in HSE06-D3(BJ), rev-vdW-DF2 and RPBE are such single points on r²SCAN+rVV10's structures, and not those methods' own minima or saddles. RPBE has no dispersion term, so can put a state that dispersion binds, as it does a large adsorbed molecule, far too high.", "search": "Paths were searched with the potential PET-MAD (PET-MAD-S 1.6, learned from r²SCAN without spin), with D3(BJ) added. From 2 choices of reacting atoms it relaxed 101 poses with the bonds half made, tried to climb from 9 of them to saddles, and drove the bonds from 10 other starts, and found 6 paths, repeats included. 2 of the lowest paths were then tried in DFT. The record gives one that runs downhill from the gas if there is one, and otherwise the lowest, preferring those without side reactions. Each saddle has a negative curvature in DFT, and was followed down on both sides. A lower path, or another reaction altogether, may exist. Any barrier between the gas and the path's start wasn't searched for in DFT.", "clusters": "A value “on a cluster” is the slab's in HSE06-D3(BJ), plus the named method's less HSE06-D3(BJ)'s on H13Cl3Si10, which is cut from each structure around the reacting atoms, with H on its 12 cut bonds. A gas is its own cluster. Those runs are our DFT code's, all-electron and scalar-relativistic, with the functionals in x2c-TZVPPall with added diffuse functions, and with no counterpoise correction. Whatever the cluster leaves out, such as most of a molecule's binding by dispersion, stays the hybrid's. As a test of the cut, the change from r²SCAN+rVV10 to HSE06-D3(BJ) in the barrier differs by 0.02 eV between cluster and slab, or 6% of that value.", "zero_point_terms": "They are harmonic, from the vibrations of 11 atoms at and around the reacting bonds, with all the others held. Each is for r²SCAN+rVV10's own states, and needn't suit a method whose value is between others.", "warnings": "The optimiser's points go through the program's interface for dynamics, which can warn of a trajectory's energy whenever the search jumps to an unrelated structure. A real change of electronic state at a given structure shows against its single point, and is then listed as a doubt."}, "known_errors": ["This sort of step missed our check against measurements. Against 3 measured activation energies of hydrides' and HCl's sticking on Si(001) and Ge(001), with zero-point terms added and the lowest of our mechanisms for each, r²SCAN+rVV10 was off by 0.33 eV on average (98% of their mean size), and too low in each. On the same structures the error was 0.26 eV (77%) in HSE06-D3(BJ), 0.21 eV (62%) in rev-vdW-DF2, 0.19 eV (57%) in RPBE. An apparent activation energy of sticking is only a rough measure of the saddle's energy from the gas.", "In 94 random steps of this kind, a second search with two to four times the tries found a path more than 0.1 eV lower, or one with no barrier, in 6, where barriers averaged 1.0 eV. Six slower ones hadn't ended, and neither search can find a mechanism that wasn't among its routes.", "On our structures, mostly of non-metals, VASP's single points repeated 133 of r²SCAN+rVV10's barriers to 0.008 eV on average (1% of their mean size), and 159 reaction energies to 0.012 eV (1%). A finer k-mesh moved such values by under 0.01 eV on average (under 1%), and by 0.17 eV at most.", "Energies are electronic ones, extrapolated to no smearing, with no zero-point, thermal or entropy terms and no spin–orbit coupling. They hold for this slab and coverage, and the slab's size wasn't varied for this case."], "reacting_bonds": {"site_and_mechanism": "SiHCl₂ goes to a surface Si atom and Cl to the other", "bonds_to_form": ["Si159–Si11", "Cl160–Si12"], "bonds_to_break": ["Si159–Cl160"]}, "outcome": "One saddle was found on the path.", "values": [{"quantity": "barrier", "definition": "The energy of the saddle less that of the path's start.", "eV": {"r²SCAN+rVV10": 0.32, "HSE06-D3(BJ)": 0.27, "rev-vdW-DF2": 0.31, "RPBE": 0.38, "ωB97M-V on a cluster": 0.42}, "agreement": "The slab's 3 methods with dispersion span 0.05 eV, or 16% of r²SCAN+rVV10's value.", "zero_point_term_to_add_eV": {"r²SCAN+rVV10": -0.01}}, {"quantity": "saddle's energy from the gas", "definition": "The energy of the saddle less that of the reactants apart. It's negative where the saddle lies below the gas's level.", "eV": {"r²SCAN+rVV10": -0.27, "HSE06-D3(BJ)": -0.51, "rev-vdW-DF2": -0.25, "RPBE": 0.75, "ωB97M-V on a cluster": -0.35}, "agreement": "The slab's 3 methods with dispersion agree on the sign, and span 0.26 eV, or 96% of r²SCAN+rVV10's value. RPBE, without dispersion, has the opposite sign to r²SCAN+rVV10.", "zero_point_term_to_add_eV": {"r²SCAN+rVV10": 0.01}}, {"quantity": "reverse barrier", "definition": "The energy of the saddle less that of the path's end.", "eV": {"r²SCAN+rVV10": 1.73, "HSE06-D3(BJ)": 1.69, "rev-vdW-DF2": 1.53, "RPBE": 1.36, "ωB97M-V on a cluster": 1.74}, "agreement": "The slab's 3 methods with dispersion span 0.20 eV, or 12% of r²SCAN+rVV10's value.", "zero_point_term_to_add_eV": {"r²SCAN+rVV10": -0.03}}, {"quantity": "largest rise", "definition": "Each method's own largest rise from one state to a later one, between the reactants and the products, among the states that it calculated. In r²SCAN+rVV10 it's from the path's start to the saddle.", "eV": {"r²SCAN+rVV10": 0.32, "HSE06-D3(BJ)": 0.27, "rev-vdW-DF2": 0.31, "RPBE": 0.75, "ωB97M-V on a cluster": 0.42}, "agreement": "The slab's 3 methods with dispersion span 0.05 eV, or 16% of r²SCAN+rVV10's value.", "zero_point_term_to_add_eV": {"r²SCAN+rVV10": -0.01}}, {"quantity": "adsorption energy", "definition": "The energy of the path's start less that of the reactants apart. It's negative where the gas binds, before it reacts. Only places near the reacting sites were searched.", "eV": {"r²SCAN+rVV10": -0.58, "HSE06-D3(BJ)": -0.78, "rev-vdW-DF2": -0.57, "RPBE": 0.37, "ωB97M-V on a cluster": -0.77}, "agreement": "The slab's 3 methods with dispersion agree on the sign, and span 0.21 eV, or 36% of r²SCAN+rVV10's value. RPBE, without dispersion, has the opposite sign to r²SCAN+rVV10.", "zero_point_term_to_add_eV": {"r²SCAN+rVV10": 0.02}}, {"quantity": "reaction energy", "definition": "The energy of the path's end less that of the reactants apart. It's negative where the step releases energy. The product is the minimum in which this path ends, and may not be the lowest.", "eV": {"r²SCAN+rVV10": -1.99, "HSE06-D3(BJ)": -2.2, "rev-vdW-DF2": -1.78, "RPBE": -0.61, "ωB97M-V on a cluster": -2.09}, "agreement": "The slab's 3 methods with dispersion agree on the sign, and span 0.42 eV, or 21% of r²SCAN+rVV10's value. RPBE, without dispersion, has the same sign as r²SCAN+rVV10.", "zero_point_term_to_add_eV": {"r²SCAN+rVV10": 0.04}}], "rate_constants": {"about": "log₁₀ of rates in s⁻¹ over one saddle at one site, by harmonic transition-state theory. Each takes its method's energies, and r²SCAN+rVV10's quantum vibrations of the atoms that the zero-point terms cover, with those under 50 cm⁻¹ raised to that. The spread is that of the methods with dispersion. It isn't the whole error, since tunnelling, other paths, anharmonic motion and the other atoms' entropy are left out. None is given where a barrier is too low for the theory, or from a molecule that the method binds by under 3kT. They haven't been checked against measurements, and aren't rates of growth or etching.", "tables": [{"of": "From the gas over the saddle. It's for a free site and an ideal gas at 1 Torr, and holds while adsorbed molecules mostly desorb again. None is given where they would mostly fill the site.", "rates": [{"celsius": 400, "log10_per_second": {"r²SCAN+rVV10": 2.2, "HSE06-D3(BJ)": 4.0, "rev-vdW-DF2": 2.1, "RPBE": -5.4, "ωB97M-V on a cluster": 2.8}, "spread_in_decades": 1.9}, {"celsius": 600, "log10_per_second": {"r²SCAN+rVV10": 1.9, "HSE06-D3(BJ)": 3.4, "rev-vdW-DF2": 1.9, "RPBE": -3.9, "ωB97M-V on a cluster": 2.4}, "spread_in_decades": 1.5}, {"celsius": 800, "log10_per_second": {"r²SCAN+rVV10": 1.8, "HSE06-D3(BJ)": 3.0, "rev-vdW-DF2": 1.8, "RPBE": -2.9, "ωB97M-V on a cluster": 2.2}, "spread_in_decades": 1.2}, {"celsius": 1000, "log10_per_second": {"r²SCAN+rVV10": 1.8, "HSE06-D3(BJ)": 2.8, "rev-vdW-DF2": 1.7, "RPBE": -2.2, "ωB97M-V on a cluster": 2.1}, "spread_in_decades": 1.1}]}, {"of": "From the path's start over the saddle. The molecule can desorb instead, so this doesn't rank gases by how readily they react.", "rates": [{"celsius": 400, "log10_per_second": {"r²SCAN+rVV10": 9.7, "HSE06-D3(BJ)": 10.0, "rev-vdW-DF2": 9.7, "RPBE": null, "ωB97M-V on a cluster": 8.9}, "spread_in_decades": 1.1}, {"celsius": 600, "log10_per_second": {"r²SCAN+rVV10": 10.2, "HSE06-D3(BJ)": 10.5, "rev-vdW-DF2": 10.2, "RPBE": null, "ωB97M-V on a cluster": 9.6}, "spread_in_decades": 0.9}, {"celsius": 800, "log10_per_second": {"r²SCAN+rVV10": 10.6, "HSE06-D3(BJ)": 10.8, "rev-vdW-DF2": 10.6, "RPBE": null, "ωB97M-V on a cluster": 10.1}, "spread_in_decades": 0.7}, {"celsius": 1000, "log10_per_second": {"r²SCAN+rVV10": 10.8, "HSE06-D3(BJ)": 11.0, "rev-vdW-DF2": 10.8, "RPBE": null, "ωB97M-V on a cluster": 10.4}, "spread_in_decades": 0.6}]}, {"of": "Backwards from the path's end over the saddle.", "rates": [{"celsius": 400, "log10_per_second": {"r²SCAN+rVV10": 0.1, "HSE06-D3(BJ)": 0.4, "rev-vdW-DF2": 1.6, "RPBE": 2.8, "ωB97M-V on a cluster": 0.0}, "spread_in_decades": 1.6}, {"celsius": 600, "log10_per_second": {"r²SCAN+rVV10": 3.1, "HSE06-D3(BJ)": 3.3, "rev-vdW-DF2": 4.2, "RPBE": 5.2, "ωB97M-V on a cluster": 3.0}, "spread_in_decades": 1.2}, {"celsius": 800, "log10_per_second": {"r²SCAN+rVV10": 4.9, "HSE06-D3(BJ)": 5.1, "rev-vdW-DF2": 5.8, "RPBE": 6.6, "ωB97M-V on a cluster": 4.8}, "spread_in_decades": 1.0}, {"celsius": 1000, "log10_per_second": {"r²SCAN+rVV10": 6.2, "HSE06-D3(BJ)": 6.3, "rev-vdW-DF2": 7.0, "RPBE": 7.6, "ωB97M-V on a cluster": 6.1}, "spread_in_decades": 0.9}]}]}, "notes": ["HSE06-D3(BJ)'s values, and those on a cluster that build on them, are less sure, since the program warned of the surface before the step and the saddle (dispersion reference change)."], "states": {"about": "All of these are r²SCAN+rVV10's, unless a key names another method. An atom's number is its place in the cell, and a bonded neighbour is any atom within about 1.3 times the sum of the covalent radii, which at a saddle can be a mere contact. Energies count from the surface before the step, with any arriving gas far away. An imaginary wavenumber is from DFT's curvature along a direction that the optimiser's model gave, so its size is a lower limit. Stiff vibrations are the harmonic ones above 1300 cm⁻¹, of the atoms around the reacting bonds alone. Bader's charges are left out where their basins were doubtful, and on a slab with covalent bonds between like atoms, where their signs can mislead. Löwdin's are on another scale, and are too positive by the electrons that their orbitals miss, as their mean shows. A slab's gap and edges are those of the whole thin slab at its k-points, surface states and underside included, so they aren't the material's own. Those points omit Γ, so they can overstate even the slab's gap, and serve only to compare states. Where a molecule has no bound empty level, its LUMO is a state of its box. The dipole is the whole cell's, and is positive where its positive end is on top.", "in_order": [{"state": "the surface before the step", "is": "a minimum", "bonded_neighbours_Å": {"Si11": "Si12 2.30, Si27 2.38, Si23 2.38", "Si12": "Si11 2.30, Si28 2.33, Si24 2.33"}, "loewdin_charges_e": {"Si11": -0.08, "Si12": 0.25, "mean of all atoms": 0.04}, "gap_eV": {"r²SCAN+rVV10": 1.17, "HSE06-D3(BJ)": 1.57}, "band_edges_from_the_vacuum_eV": {"r²SCAN+rVV10": {"highest_filled": -5.88, "lowest_empty": -4.71}, "HSE06-D3(BJ)": {"highest_filled": -6.12, "lowest_empty": -4.55}}, "dipole_e_Å": -0.86}, {"state": "the arriving gas", "is": "a molecule of SiHCl₃", "lengths_Å": {"Si159–Cl160": 2.03}, "stiff_vibrations_per_cm": [2303], "bonded_neighbours_Å": {"Si159": "H163 1.47, Cl162 2.03, Cl160 2.03, Cl161 2.03", "Cl160": "Si159 2.03"}, "loewdin_charges_e": {"Si159": 1.09, "Cl160": -0.22, "mean of all atoms": 0.07}, "homo_lumo_gap_eV": {"r²SCAN+rVV10": 7.45, "HSE06-D3(BJ)": 8.21}}, {"state": "the path's start", "is": "a minimum", "energy_eV": -0.58, "lengths_Å": {"Si159–Si11": 3.82, "Cl160–Si12": 2.48, "Si159–Cl160": 2.12}, "stiff_vibrations_per_cm": [2330], "bonded_neighbours_Å": {"Si11": "Si12 2.38, Si27 2.39, Si23 2.39", "Si12": "Si28 2.35, Si24 2.35, Si11 2.38, Cl160 2.48", "Si159": "H163 1.46, Cl161 2.01, Cl162 2.02, Cl160 2.12", "Cl160": "Si159 2.12, Si12 2.48"}, "loewdin_charges_e": {"Si11": -0.18, "Si12": 0.26, "Si159": 1.05, "Cl160": -0.08, "mean of all atoms": 0.04}, "gap_eV": {"r²SCAN+rVV10": 1.48, "HSE06-D3(BJ)": 1.89}, "dipole_e_Å": -0.55}, {"state": "the saddle", "is": "a saddle", "energy_eV": -0.27, "lengths_Å": {"Si159–Si11": 2.93, "Cl160–Si12": 2.25, "Si159–Cl160": 2.26}, "angles_deg": {"Cl160–Si159–Si11": 80, "Si159–Cl160–Si12": 100}, "imaginary_wavenumber_per_cm": 82, "stiff_vibrations_per_cm": [2310], "bonded_neighbours_Å": {"Si11": "Si12 2.37, Si27 2.38, Si23 2.39, Si159 2.93", "Si12": "Cl160 2.25, Si24 2.34, Si28 2.34, Si11 2.37", "Si159": "H163 1.46, Cl161 2.03, Cl162 2.08, Cl160 2.26, Si11 2.93", "Cl160": "Si12 2.25, Si159 2.26"}, "loewdin_charges_e": {"Si11": -0.15, "Si12": 0.29, "Si159": 0.94, "Cl160": -0.04, "mean of all atoms": 0.04}, "gap_eV": {"r²SCAN+rVV10": 1.62, "HSE06-D3(BJ)": 2.04}, "dipole_e_Å": -0.87}, {"state": "the path's end", "is": "a minimum", "energy_eV": -1.99, "lengths_Å": {"Si159–Si11": 2.38, "Cl160–Si12": 2.07, "Si159–Cl160": 3.56}, "stiff_vibrations_per_cm": [2243], "bonded_neighbours_Å": {"Si11": "Si159 2.38, Si27 2.39, Si23 2.39, Si12 2.44", "Si12": "Cl160 2.07, Si28 2.34, Si24 2.34, Si11 2.44", "Si159": "H163 1.48, Cl161 2.04, Cl162 2.04, Si11 2.38", "Cl160": "Si12 2.07"}, "loewdin_charges_e": {"Si11": -0.04, "Si12": 0.38, "Si159": 0.8, "Cl160": -0.2, "mean of all atoms": 0.04}, "gap_eV": {"r²SCAN+rVV10": 1.84, "HSE06-D3(BJ)": 2.31}, "dipole_e_Å": -0.94}]}, "structures": {"about": "Positions in Å of the reacting groups and the atoms that hold them, with the vacuum along +z. The slab is periodic in its plane, so two bonded atoms may be printed a cell apart. The minima and saddles are r²SCAN+rVV10's.", "the path's start": "Si11 8.21 7.68 15.29; Si12 10.52 7.69 14.74; Si23 7.80 5.86 13.80; Si24 11.42 5.76 13.75; Si27 7.80 9.51 13.80; Si28 11.42 9.62 13.74; Si159 10.34 8.23 18.42; Cl160 11.71 7.66 16.92; Cl161 9.39 6.57 19.04; Cl162 11.51 8.97 19.89; H163 9.43 9.23 17.85", "the saddle": "Si11 8.33 7.70 15.23; Si12 10.65 7.67 14.78; Si23 7.79 5.84 13.83; Si24 11.44 5.73 13.74; Si27 7.79 9.54 13.81; Si28 11.43 9.63 13.76; Si159 9.32 8.25 17.93; Cl160 11.24 7.57 16.95; Cl161 7.90 6.99 18.65; Cl162 10.37 8.66 19.67; H163 8.99 9.59 17.43", "the path's end": "Si11 8.46 7.69 15.13; Si12 10.88 7.69 14.93; Si23 7.79 5.80 13.84; Si24 11.43 5.75 13.74; Si27 7.81 9.58 13.83; Si28 11.44 9.63 13.72; Si159 8.44 8.04 17.49; Cl160 11.90 7.73 16.72; Cl161 6.70 8.49 18.45; Cl162 9.25 6.45 18.49; H163 9.36 9.18 17.66"}, "run_times": ["relaxations with the learned potential PET-MAD and D3(BJ) (158 atoms): 796 s on 8 vCPUs (AMD EPYC).", "search for the step's paths with the learned potential PET-MAD and D3(BJ) (163 atoms): 4,849 s on 16 vCPUs (AMD EPYC).", "r²SCAN+rVV10 relaxation in our DFT code, with the learned potential PET-MAD choosing the steps, 2 runs (158 to 163 atoms): 102 to 123 s each on 16 vCPUs (AMD EPYC).", "r²SCAN+rVV10 single point in our DFT code, with a search for lower electronic states, 5 runs (158 to 163 atoms): 144 to 256 s each on 16 vCPUs (AMD EPYC, Intel Xeon).", "r²SCAN+rVV10 relaxation of a molecule in our DFT code, with the learned potential PET-MAD choosing the steps (5 atoms): 15 s on 8 vCPUs (AMD EPYC).", "r²SCAN+rVV10 single point of a molecule in our DFT code, with a search for lower electronic states (5 atoms): 18 s on 8 vCPUs (AMD EPYC).", "r²SCAN+rVV10 search for saddles and their ends in our DFT code, with the learned potential PET-MAD choosing the steps (163 atoms): 881 s on 16 vCPUs (AMD EPYC).", "rev-vdW-DF2 single point of a molecule in our DFT code, with a search for lower electronic states (5 atoms): 12 s on 8 vCPUs (AMD EPYC).", "RPBE single point of a molecule in our DFT code, with a search for lower electronic states (5 atoms): 7 s on 8 vCPUs (AMD EPYC).", "HSE06-D3(BJ) single point of a molecule in our DFT code, with a search for lower electronic states (5 atoms): 16 s on 8 vCPUs (AMD EPYC).", "rev-vdW-DF2 single point in our DFT code, with a search for lower electronic states (158 atoms): 86 s on 16 vCPUs (AMD EPYC).", "RPBE single point in our DFT code, with a search for lower electronic states (158 atoms): 69 s on 16 vCPUs (AMD EPYC).", "HSE06-D3(BJ) single point in our DFT code, with a search for lower electronic states (158 atoms): 24 s on one H200.", "rev-vdW-DF2 single points on 3 structures in our DFT code, with a search for lower electronic states (163 atoms): 339 s on 16 vCPUs (AMD EPYC).", "RPBE single points on 3 structures in our DFT code, with a search for lower electronic states (163 atoms): 319 s on 16 vCPUs (AMD EPYC).", "HSE06-D3(BJ) single points on 3 structures in our DFT code, with a search for lower electronic states (163 atoms): 76 s on one H200.", "r²SCAN+rVV10 force constants by finite differences in our DFT code, 4 runs (158 to 163 atoms): 563 to 2,344 s each on 16 vCPUs (AMD EPYC, Intel Xeon).", "r²SCAN+rVV10 force constants by finite differences in our DFT code (5 atoms): 65 s on 8 vCPUs (AMD EPYC).", "single points of a molecule or a capped cluster in HSE06-D3(BJ), ωB97M-V, r²SCAN+rVV10, in a triple-zeta basis, in our DFT code, 5 runs (5 to 26 atoms): 5 to 78 s each on 8 vCPUs (AMD EPYC)."]}